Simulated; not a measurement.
{"material": "amorphous In₂Ti₂O₇ on Ge₇Sn", "family": "amorphous insulators on silicon, germanium and other cubic channels", "design": {"channel": "Ge7Sn", "host": "In", "guest": "Ti", "share": 0.5, "nitrogen": 0}, "what": "one periodic stack of amorphous In₂Ti₂O₇ and Ge₇Sn(001), with two interfaces", "formula": "In26Sn12Ti26Ge76O107", "method": "A stack is periodic, with two abrupt interfaces on Ge₇Sn(001), and has no native oxide, interlayer, hydrogen or fixed charge. The insulator has just enough extra anions to take the electrons of the faces' cut bonds. The channel is an unstrained, ordered cell of eight atoms, and not a random alloy. The insulator was melted and quenched between the faces by the learned potential PET-MAD, with every mass set to 25 u, under restraints that keep the channel whole, its back bonds free of anions, the anions apart and the film unpolarised. Then r²SCAN relaxed it for up to about eight steps at one k-point, with the channel's inner planes held, and lined up the two sides by the potentials at their atoms. The insulator's edges are medians over 6 cells of the glass alone, which PET-MAD quenched and r²SCAN relaxed. They are from PBE0 with 1/ε∞ of exact exchange, in one snapshot of PET-MAD's zero-point and 300 K vibrations. The channel's edges are HSE06's at r²SCAN's lattice, with the valence edge raised as spin–orbit coupling raises r²SCAN's. The code is our DFT code, but for the channel's lattice and spin–orbit shift and the glass's ε∞, which are VASP's.", "check_against_measurements": {"summary": "This method failed its check, against internal photoemission from one group on 12 channels and photoemission from seven groups on silicon. Between channels, a change in the insulator's conduction edge over the channel's valence edge was 0.68 eV off (root mean square), where 0.5 was allowed and predicting no change gives 0.70. A change of insulator was 0.69 eV off for electrons, against 0.64, and 0.87 for holes, against 0.92. Without silica, both were about twice as far off as predicting no change. Against internal photoemission, the conduction edges of insulators other than silica lay 0.5 eV too low on silicon, on average, and 0.5 eV too high on germanium. Barriers for holes were 0.7 eV too high on average, and Al₂O₃'s and HfO₂'s on silicon 0.9 to 2.3 eV too high. Nine of the alloy channels weren't compared, SiGe among them. The channel's gap, which the barrier for electrons subtracts, is unchecked, as are the density, the permittivity and the bonds.", "properties": {}}, "caveats": ["The potential feels no long-range field, and it sets where the ions near the interface end up, and so the interface's dipole. Melting eight pairs again in r²SCAN moved their mean barriers by up to 0.7 eV, and the standard errors leave that out.", "A stack has a gap if r²SCAN gives it over 0.3 eV at its one k-point. The others are averaged in, and the mean is unsound if they are the majority.", "By our own rule, a cell is partly crystallised if its cations' strongest Bragg peak is over half a perfect crystal's. Glassy ones have 0.15 to 0.4 of it, and some lie between.", "The hybrid's gaps of these glasses can miss those of real films by about 2 eV either way. Silica's is 9.9 eV against a measured 8.9 (Afanas'ev and Stesmans, 2000)."], "caution": "Some of these results are doubtful; see the notes after them.", "this_stack": {"electron_barrier_ev": 1.161, "hole_barrier_ev": 3.223, "r2scan_gap_at_one_k_point_ev": 0.666}, "mean_of_all_stacks": {"electron_barrier_ev": 0.97, "hole_barrier_ev": 3.413, "percent_with_a_gap": 90.0}, "partly_crystallised": false, "strongest_bragg_peak_of_the_cations": 0.237, "mean_atom_of_the_channel_faces": {"bonds_to_insulator_anions": 2.0, "bonds_to_insulator_cations": 0.0, "bonds_along_the_face": 0.0, "share_with_under_four_bonds": 0.0}, "largest_force_left_ev_angstrom": 0.109, "quench_ps": 14.4, "structure_from_learned_potential": {"lattice_angstrom": [[11.592, 0.0, 0.0], [0.0, 11.592, 0.0], [0.0, 0.0, 34.49]], "sites_fractional": [["Ge", 0.0192, 0.0192, 0.4212], ["Ge", 0.2069, 0.2398, 0.4197], ["Ge", 0.0354, 0.5207, 0.4229], ["Ge", 0.2398, 0.7413, 0.429], ["Ge", 0.5294, 0.0268, 0.4358], ["Ge", 0.7466, 0.2319, 0.425], ["Ge", 0.5228, 0.5155, 0.4193], ["Ge", 0.7077, 0.734, 0.4245], ["Ge", 0.1196, 0.3798, 0.3752], ["Sn", 0.3786, 0.1288, 0.3875], ["Ge", 0.1271, 0.8728, 0.3833], ["Sn", 0.3767, 0.6344, 0.3785], ["Ge", 0.6364, 0.3761, 0.382], ["Sn", 0.8778, 0.1253, 0.3755], ["Ge", 0.6124, 0.8804, 0.3827], ["Sn", 0.8764, 0.6365, 0.3846], ["Ge", 0.0031, 0.2573, 0.3335], ["Ge", 0.2524, 0.9968, 0.3402], ["Ge", 0.0049, 0.7572, 0.3379], ["Ge", 0.2492, 0.4988, 0.3359], ["Ge", 0.5063, 0.2547, 0.3396], ["Ge", 0.7414, 0.9917, 0.3373], ["Ge", 0.5048, 0.7611, 0.3355], ["Ge", 0.7548, 0.4993, 0.3385], ["Ge", 0.125, 0.125, 0.2955], ["Ge", 0.375, 0.375, 0.2955], ["Ge", 0.125, 0.625, 0.2955], ["Ge", 0.375, 0.875, 0.2955], ["Ge", 0.625, 0.125, 0.2955], ["Ge", 0.875, 0.375, 0.2955], ["Ge", 0.625, 0.625, 0.2955], ["Ge", 0.875, 0.875, 0.2955], ["Ge", 0.0041, 0.9959, 0.2549], ["Ge", 0.2459, 0.2541, 0.2549], ["Ge", 0.0041, 0.4959, 0.2549], ["Ge", 0.2459, 0.7541, 0.2549], ["Ge", 0.5041, 0.9959, 0.2549], ["Ge", 0.7459, 0.2541, 0.2549], ["Ge", 0.5041, 0.4959, 0.2549], ["Ge", 0.7459, 0.7541, 0.2549], ["Ge", 0.125, 0.375, 0.2115], ["Sn", 0.375, 0.125, 0.2115], ["Ge", 0.125, 0.875, 0.2115], ["Sn", 0.375, 0.625, 0.2115], ["Ge", 0.625, 0.375, 0.2115], ["Sn", 0.875, 0.125, 0.2115], ["Ge", 0.625, 0.875, 0.2115], ["Sn", 0.875, 0.625, 0.2115], ["Ge", 0.0041, 0.2541, 0.1681], ["Ge", 0.2459, 0.9959, 0.1681], ["Ge", 0.0041, 0.7541, 0.1681], ["Ge", 0.2459, 0.4959, 0.1681], ["Ge", 0.5041, 0.2541, 0.1681], ["Ge", 0.7459, 0.9959, 0.1681], ["Ge", 0.5041, 0.7541, 0.1681], ["Ge", 0.7459, 0.4959, 0.1681], ["Ge", 0.125, 0.125, 0.1274], ["Ge", 0.375, 0.375, 0.1274], ["Ge", 0.125, 0.625, 0.1274], ["Ge", 0.375, 0.875, 0.1274], ["Ge", 0.625, 0.125, 0.1274], ["Ge", 0.875, 0.375, 0.1274], ["Ge", 0.625, 0.625, 0.1274], ["Ge", 0.875, 0.875, 0.1274], ["Ge", 0.9944, 0.0053, 0.0871], ["Ge", 0.2462, 0.25, 0.0865], ["Ge", 0.0097, 0.4896, 0.0842], ["Ge", 0.2419, 0.758, 0.0853], ["Ge", 0.507, 0.9917, 0.0852], ["Ge", 0.7429, 0.2579, 0.0853], ["Ge", 0.4953, 0.5044, 0.0872], ["Ge", 0.7517, 0.7516, 0.0863], ["Ge", 0.1201, 0.3538, 0.0399], ["Sn", 0.3747, 0.1204, 0.0429], ["Ge", 0.1193, 0.8884, 0.0458], ["Sn", 0.3606, 0.6213, 0.0403], ["Ge", 0.619, 0.3865, 0.0459], ["Sn", 0.8617, 0.1236, 0.0395], ["Ge", 0.6249, 0.8651, 0.0425], ["Sn", 0.8899, 0.6308, 0.0418], ["Ge", 0.0158, 0.2124, 0.9925], ["Ge", 0.2239, 0.0141, 0.9989], ["Ge", 0.9925, 0.7911, 0.9992], ["Ge", 0.2644, 0.4547, 0.9982], ["Ge", 0.4866, 0.2756, 0.0044], ["Ge", 0.7546, 0.967, 0.9957], ["Ge", 0.5195, 0.7267, 0.9996], ["Ge", 0.7243, 0.529, 0.0051], ["Ti", 0.5445, 0.5972, 0.6679], ["O", 0.3247, 0.4196, 0.7284], ["Ti", 0.3563, 0.8495, 0.9257], ["O", 0.6805, 0.5352, 0.6821], ["O", 0.5372, 0.4155, 0.8273], ["Ti", 0.5013, 0.2559, 0.5977], ["O", 0.2349, 0.4279, 0.53], ["O", 0.5531, 0.1442, 0.5561], ["O", 0.734, 0.1808, 0.8989], ["In", 0.5522, 0.6257, 0.7794], ["O", 0.7853, 0.8199, 0.6211], ["In", 0.978, 0.2747, 0.6808], ["Ti", 0.3164, 0.5774, 0.7366], ["O", 0.7925, 0.8416, 0.6937], ["Ti", 0.0864, 0.7528, 0.9055], ["In", 0.2859, 0.4877, 0.4758], ["O", 0.8185, 0.5658, 0.6164], ["In", 0.8748, 0.1935, 0.7744], ["Ti", 0.325, 0.4725, 0.9105], ["O", 0.8869, 0.581, 0.7116], ["In", 0.2493, 0.4731, 0.6543], ["O", 0.8121, 0.3507, 0.6835], ["In", 0.5724, 0.5526, 0.8731], ["O", 0.9441, 0.9779, 0.4625], ["In", 0.7076, 0.1084, 0.5825], ["O", 0.955, 0.2191, 0.8282], ["O", 0.9038, 0.0397, 0.8845], ["O", 0.8125, 0.1265, 0.7174], ["O", 0.0318, 0.1937, 0.7342], ["Ti", 0.4351, 0.2942, 0.842], ["O", 0.4129, 0.3445, 0.8944], ["O", 0.8392, 0.1926, 0.5537], ["O", 0.3259, 0.5849, 0.7869], ["In", 0.0951, 0.6892, 0.599], ["O", 0.5568, 0.1994, 0.968], ["O", 0.1978, 0.5464, 0.6038], ["O", 0.5764, 0.6201, 0.6165], ["O", 0.0444, 0.9689, 0.6969], ["O", 0.6515, 0.1176, 0.4362], ["O", 0.595, 0.9728, 0.6999], ["O", 0.7083, 0.9841, 0.9476], ["O", 0.1122, 0.1545, 0.6624], ["Ti", 0.5352, 0.8389, 0.7228], ["O", 0.9802, 0.4625, 0.4646], ["O", 0.4297, 0.5797, 0.9092], ["O", 0.5096, 0.1658, 0.8633], ["O", 0.3901, 0.6955, 0.58], ["In", 0.8994, 0.0895, 0.5049], ["O", 0.0513, 0.8656, 0.612], ["O", 0.2068, 0.3287, 0.4608], ["O", 0.4277, 0.9336, 0.889], ["O", 0.9108, 0.0073, 0.7831], ["In", 0.6526, 0.8636, 0.511], ["O", 0.4327, 0.4837, 0.6626], ["O", 0.2845, 0.1888, 0.7194], ["O", 0.6233, 0.6255, 0.9827], ["O", 0.889, 0.3863, 0.7551], ["O", 0.9419, 0.0676, 0.6177], ["Ti", 0.5091, 0.0077, 0.8523], ["O", 0.4656, 0.7874, 0.9566], ["O", 0.6906, 0.7149, 0.5521], ["In", 0.3409, 0.5232, 0.5667], ["O", 0.4376, 0.99, 0.8066], ["O", 0.115, 0.1291, 0.4388], ["O", 0.0171, 0.6182, 0.9072], ["In", 0.4242, 0.3086, 0.6906], ["O", 0.2879, 0.8004, 0.4726], ["Ti", 0.3385, 0.7664, 0.5251], ["In", 0.8756, 0.9578, 0.727], ["O", 0.6597, 0.9706, 0.8603], ["Ti", 0.5416, 0.7394, 0.5826], ["In", 0.8957, 0.8889, 0.5783], ["O", 0.4971, 0.6671, 0.8342], ["O", 0.218, 0.4894, 0.951], ["O", 0.5718, 0.7634, 0.6758], ["O", 0.5817, 0.2906, 0.7223], ["O", 0.6456, 0.4191, 0.9078], ["O", 0.6173, 0.6191, 0.4419], ["Ti", 0.0598, 0.5754, 0.6981], ["O", 0.3335, 0.1633, 0.5058], ["O", 0.8209, 0.4877, 0.5393], ["O", 0.996, 0.5212, 0.8229], ["O", 0.447, 0.3885, 0.5828], ["O", 0.7455, 0.8134, 0.4652], ["In", 0.7764, 0.3972, 0.6259], ["O", 0.8863, 0.4071, 0.8869], ["O", 0.4579, 0.2569, 0.7865], ["In", 0.8954, 0.3693, 0.5047], ["O", 0.1412, 0.0784, 0.8394], ["Ti", 0.8104, 0.6201, 0.5655], ["Ti", 0.0613, 0.9997, 0.6454], ["Ti", 0.785, 0.4963, 0.9131], ["O", 0.1407, 0.2125, 0.5804], ["O", 0.2789, 0.9442, 0.9575], ["O", 0.4405, 0.4372, 0.4519], ["In", 0.9173, 0.2303, 0.8924], ["O", 0.4643, 0.6258, 0.7239], ["In", 0.1688, 0.9408, 0.5655], ["Ti", 0.9754, 0.1909, 0.5826], ["O", 0.2377, 0.5193, 0.8684], ["O", 0.3299, 0.9478, 0.5409], ["O", 0.097, 0.5613, 0.7503], ["O", 0.5641, 0.8746, 0.6086], ["In", 0.8372, 0.692, 0.6631], ["O", 0.6179, 0.782, 0.761], ["O", 0.3538, 0.6147, 0.5117], ["O", 0.0142, 0.2421, 0.5218], ["Ti", 0.3136, 0.9211, 0.7812], ["O", 0.017, 0.6692, 0.6557], ["In", 0.6512, 0.1472, 0.6898], ["Ti", 0.7821, 0.4673, 0.7225], ["Ti", 0.2429, 0.1748, 0.6185], ["Ti", 0.0213, 0.4537, 0.7798], ["O", 0.3877, 0.3731, 0.9804], ["In", 0.0556, 0.4751, 0.8769], ["O", 0.2201, 0.6172, 0.6923], ["O", 0.3642, 0.1549, 0.5859], ["O", 0.2605, 0.8128, 0.8112], ["O", 0.0983, 0.2987, 0.8832], ["O", 0.7336, 0.618, 0.8872], ["O", 0.029, 0.8308, 0.866], ["O", 0.2844, 0.2704, 0.8307], ["Ti", 0.7533, 0.0263, 0.8988], ["O", 0.2903, 0.3016, 0.6458], ["O", 0.8055, 0.4805, 0.966], ["O", 0.7691, 0.9726, 0.5417], ["O", 0.7076, 0.2431, 0.7905], ["O", 0.4991, 0.8009, 0.5302], ["O", 0.9459, 0.2524, 0.9513], ["Ti", 0.5981, 0.3331, 0.7767], ["O", 0.9404, 0.7102, 0.564], ["O", 0.9362, 0.3019, 0.6175], ["O", 0.5223, 0.9996, 0.4875], ["O", 0.6653, 0.2866, 0.6011], ["O", 0.1659, 0.5997, 0.4423], ["Ti", 0.6645, 0.8933, 0.6503], ["In", 0.9969, 0.9765, 0.8357], ["O", 0.8709, 0.8728, 0.9853], ["In", 0.3139, 0.6696, 0.842], ["O", 0.6632, 0.4872, 0.7616], ["O", 0.7041, 0.0471, 0.6386], ["O", 0.385, 0.8583, 0.7389], ["O", 0.2541, 0.7545, 0.8975], ["O", 0.128, 0.1155, 0.9777], ["In", 0.1919, 0.2621, 0.5197], ["In", 0.2862, 0.2918, 0.769], ["O", 0.8159, 0.2396, 0.4718], ["O", 0.513, 0.2077, 0.6511], ["O", 0.1211, 0.3329, 0.7889], ["O", 0.0713, 0.7982, 0.9563], ["In", 0.5775, 0.2595, 0.9142], ["O", 0.0763, 0.4304, 0.6795], ["O", 0.1903, 0.7671, 0.5519], ["Ti", 0.4236, 0.0714, 0.5308], ["Ti", 0.1491, 0.1003, 0.7206], ["Ti", 0.1195, 0.2285, 0.8366], ["O", 0.1937, 0.0108, 0.7603], ["O", 0.0115, 0.011, 0.5482], ["O", 0.2107, 0.0117, 0.6218]]}, "structure_after_r2scan": {"lattice_angstrom": [[11.592, 0.0, 0.0], [0.0, 11.592, 0.0], [0.0, 0.0, 34.49]], "sites_fractional": [["Ge", 0.026, 0.009, 0.419], ["Ge", 0.2083, 0.2316, 0.4178], ["Ge", 0.0345, 0.5107, 0.4239], ["Ge", 0.2414, 0.7287, 0.4268], ["Ge", 0.5374, 0.0151, 0.4283], ["Ge", 0.7469, 0.2217, 0.4231], ["Ge", 0.5278, 0.5079, 0.4192], ["Ge", 0.7153, 0.7242, 0.4218], ["Ge", 0.1184, 0.3727, 0.3754], ["Sn", 0.3819, 0.1257, 0.3861], ["Ge", 0.1322, 0.8643, 0.3824], ["Sn", 0.3825, 0.625, 0.3785], ["Ge", 0.6396, 0.3706, 0.3818], ["Sn", 0.8818, 0.1168, 0.3755], ["Ge", 0.6208, 0.87, 0.3805], ["Sn", 0.8834, 0.6287, 0.3834], ["Ge", 0.0002, 0.2543, 0.3331], ["Ge", 0.253, 0.9945, 0.3393], ["Ge", 0.0054, 0.7561, 0.3367], ["Ge", 0.2469, 0.4965, 0.3359], ["Ge", 0.5072, 0.2545, 0.3385], ["Ge", 0.742, 0.9903, 0.3358], ["Ge", 0.5029, 0.758, 0.3347], ["Ge", 0.7548, 0.4961, 0.3378], ["Ge", 0.125, 0.125, 0.2955], ["Ge", 0.375, 0.375, 0.2955], ["Ge", 0.125, 0.625, 0.2955], ["Ge", 0.375, 0.875, 0.2955], ["Ge", 0.625, 0.125, 0.2955], ["Ge", 0.875, 0.375, 0.2955], ["Ge", 0.625, 0.625, 0.2955], ["Ge", 0.875, 0.875, 0.2955], ["Ge", 0.0041, 0.9959, 0.2549], ["Ge", 0.2459, 0.2541, 0.2549], ["Ge", 0.0041, 0.4959, 0.2549], ["Ge", 0.2459, 0.7541, 0.2549], ["Ge", 0.5041, 0.9959, 0.2549], ["Ge", 0.7459, 0.2541, 0.2549], ["Ge", 0.5041, 0.4959, 0.2549], ["Ge", 0.7459, 0.7541, 0.2549], ["Ge", 0.125, 0.375, 0.2115], ["Sn", 0.375, 0.125, 0.2115], ["Ge", 0.125, 0.875, 0.2115], ["Sn", 0.375, 0.625, 0.2115], ["Ge", 0.625, 0.375, 0.2115], ["Sn", 0.875, 0.125, 0.2115], ["Ge", 0.625, 0.875, 0.2115], ["Sn", 0.875, 0.625, 0.2115], ["Ge", 0.0041, 0.2541, 0.1681], ["Ge", 0.2459, 0.9959, 0.1681], ["Ge", 0.0041, 0.7541, 0.1681], ["Ge", 0.2459, 0.4959, 0.1681], ["Ge", 0.5041, 0.2541, 0.1681], ["Ge", 0.7459, 0.9959, 0.1681], ["Ge", 0.5041, 0.7541, 0.1681], ["Ge", 0.7459, 0.4959, 0.1681], ["Ge", 0.125, 0.125, 0.1274], ["Ge", 0.375, 0.375, 0.1274], ["Ge", 0.125, 0.625, 0.1274], ["Ge", 0.375, 0.875, 0.1274], ["Ge", 0.625, 0.125, 0.1274], ["Ge", 0.875, 0.375, 0.1274], ["Ge", 0.625, 0.625, 0.1274], ["Ge", 0.875, 0.875, 0.1274], ["Ge", 0.9948, 0.0043, 0.0872], ["Ge", 0.2459, 0.2502, 0.0862], ["Ge", 0.0097, 0.4901, 0.0843], ["Ge", 0.2418, 0.7574, 0.0861], ["Ge", 0.5054, 0.992, 0.0861], ["Ge", 0.7443, 0.2576, 0.086], ["Ge", 0.4974, 0.5023, 0.0877], ["Ge", 0.7511, 0.7527, 0.0865], ["Ge", 0.1236, 0.3588, 0.0391], ["Sn", 0.3743, 0.1186, 0.0429], ["Ge", 0.1192, 0.8856, 0.0462], ["Sn", 0.3627, 0.6221, 0.0417], ["Ge", 0.6234, 0.3866, 0.0462], ["Sn", 0.8643, 0.1262, 0.0397], ["Ge", 0.623, 0.8674, 0.0432], ["Sn", 0.888, 0.6301, 0.042], ["Ge", 0.0177, 0.2173, 0.9941], ["Ge", 0.2209, 0.0131, 0.0003], ["Ge", 0.99, 0.7902, 0.0002], ["Ge", 0.2723, 0.4584, 0.9987], ["Ge", 0.491, 0.273, 0.007], ["Ge", 0.755, 0.9688, 0.9987], ["Ge", 0.5171, 0.7281, 0.0013], ["Ge", 0.7238, 0.5314, 0.005], ["Ti", 0.5351, 0.5984, 0.6703], ["O", 0.3227, 0.403, 0.7295], ["Ti", 0.3448, 0.8425, 0.927], ["O", 0.6786, 0.5586, 0.6875], ["O", 0.5461, 0.3969, 0.8272], ["Ti", 0.4991, 0.2423, 0.595], ["O", 0.243, 0.4113, 0.5283], ["O", 0.54, 0.1165, 0.5521], ["O", 0.7291, 0.1826, 0.9004], ["In", 0.5645, 0.622, 0.7706], ["O", 0.7801, 0.8026, 0.6189], ["In", 0.9633, 0.2518, 0.6797], ["Ti", 0.2982, 0.5581, 0.7381], ["O", 0.7942, 0.8348, 0.6904], ["Ti", 0.0757, 0.75, 0.9041], ["In", 0.2892, 0.4761, 0.4738], ["O", 0.8039, 0.5508, 0.616], ["In", 0.8798, 0.1857, 0.773], ["Ti", 0.3188, 0.4788, 0.9056], ["O", 0.89, 0.5634, 0.7107], ["In", 0.2534, 0.4609, 0.651], ["O", 0.7952, 0.3454, 0.6757], ["In", 0.5766, 0.5471, 0.866], ["O", 0.9537, 0.963, 0.4607], ["In", 0.6987, 0.0841, 0.5759], ["O", 0.9529, 0.2001, 0.8287], ["O", 0.8984, 0.0375, 0.8869], ["O", 0.8302, 0.1266, 0.7089], ["O", 0.0379, 0.181, 0.7341], ["Ti", 0.4348, 0.285, 0.8414], ["O", 0.4068, 0.35, 0.8922], ["O", 0.8405, 0.1656, 0.5511], ["O", 0.3047, 0.571, 0.7879], ["In", 0.0925, 0.6732, 0.5964], ["O", 0.5578, 0.2009, 0.9688], ["O", 0.1984, 0.5323, 0.6006], ["O", 0.5705, 0.6218, 0.6197], ["O", 0.0478, 0.9516, 0.6974], ["O", 0.651, 0.1121, 0.4385], ["O", 0.6087, 0.9801, 0.6983], ["O", 0.7068, 0.9872, 0.9505], ["O", 0.1074, 0.1367, 0.6621], ["Ti", 0.5386, 0.8549, 0.7219], ["O", 0.9741, 0.4729, 0.4681], ["O", 0.4209, 0.5909, 0.8948], ["O", 0.5027, 0.1611, 0.8672], ["O", 0.3899, 0.6854, 0.5787], ["In", 0.9025, 0.0762, 0.5008], ["O", 0.052, 0.848, 0.6102], ["O", 0.2068, 0.3194, 0.4596], ["O", 0.4209, 0.9255, 0.8905], ["O", 0.9042, 0.0012, 0.7808], ["In", 0.6532, 0.836, 0.5071], ["O", 0.4355, 0.4737, 0.6631], ["O", 0.2886, 0.1694, 0.7189], ["O", 0.6198, 0.627, 0.984], ["O", 0.8884, 0.3661, 0.7494], ["O", 0.9444, 0.0446, 0.6165], ["Ti", 0.5031, 0.0034, 0.8553], ["O", 0.4522, 0.7771, 0.9579], ["O", 0.6822, 0.6875, 0.5503], ["In", 0.3435, 0.5129, 0.564], ["O", 0.4366, 0.9924, 0.8086], ["O", 0.1184, 0.1207, 0.4378], ["O", 0.0091, 0.6133, 0.9042], ["In", 0.4242, 0.2979, 0.6902], ["O", 0.2856, 0.7899, 0.4711], ["Ti", 0.3353, 0.7568, 0.5227], ["In", 0.8764, 0.9513, 0.7241], ["O", 0.6532, 0.9688, 0.8636], ["Ti", 0.5399, 0.7315, 0.582], ["In", 0.8942, 0.8741, 0.5773], ["O", 0.5035, 0.6535, 0.8247], ["O", 0.2347, 0.497, 0.9507], ["O", 0.558, 0.7699, 0.6769], ["O", 0.5825, 0.2784, 0.7214], ["O", 0.6368, 0.4253, 0.9079], ["O", 0.6192, 0.6165, 0.4411], ["Ti", 0.0567, 0.5539, 0.6931], ["O", 0.3375, 0.1481, 0.5033], ["O", 0.8259, 0.4516, 0.5475], ["O", 0.9816, 0.5086, 0.8166], ["O", 0.4482, 0.3791, 0.583], ["O", 0.7566, 0.8016, 0.463], ["In", 0.7865, 0.3733, 0.612], ["O", 0.8771, 0.4015, 0.885], ["O", 0.4562, 0.2474, 0.7864], ["In", 0.8999, 0.3571, 0.5035], ["O", 0.14, 0.0695, 0.8429], ["Ti", 0.8065, 0.6012, 0.5656], ["Ti", 0.0632, 0.9809, 0.645], ["Ti", 0.7802, 0.497, 0.9115], ["O", 0.1421, 0.1913, 0.5781], ["O", 0.2707, 0.9408, 0.9582], ["O", 0.4493, 0.4315, 0.4537], ["In", 0.9145, 0.227, 0.8943], ["O", 0.4475, 0.6142, 0.7241], ["In", 0.1684, 0.9284, 0.5647], ["Ti", 0.9777, 0.1644, 0.5791], ["O", 0.2224, 0.5139, 0.8659], ["O", 0.3255, 0.9358, 0.5382], ["O", 0.1052, 0.5398, 0.7461], ["O", 0.5637, 0.8678, 0.6071], ["In", 0.8282, 0.6757, 0.6626], ["O", 0.6234, 0.7837, 0.7569], ["O", 0.3551, 0.6053, 0.5099], ["O", 0.0165, 0.2275, 0.5203], ["Ti", 0.3163, 0.9208, 0.7824], ["O", 0.0081, 0.6471, 0.6515], ["In", 0.6633, 0.1525, 0.6838], ["Ti", 0.7781, 0.4527, 0.7175], ["Ti", 0.2382, 0.1619, 0.6194], ["Ti", 0.0189, 0.4386, 0.7749], ["O", 0.393, 0.3713, 0.9841], ["In", 0.0423, 0.4725, 0.8716], ["O", 0.2157, 0.5985, 0.6883], ["O", 0.3645, 0.1476, 0.5915], ["O", 0.2721, 0.8065, 0.8113], ["O", 0.0913, 0.2973, 0.8823], ["O", 0.7327, 0.6166, 0.8839], ["O", 0.0192, 0.8302, 0.8647], ["O", 0.2822, 0.2594, 0.8299], ["Ti", 0.7479, 0.028, 0.9013], ["O", 0.284, 0.2885, 0.6484], ["O", 0.801, 0.4867, 0.9641], ["O", 0.7656, 0.9471, 0.5392], ["O", 0.7097, 0.2259, 0.7879], ["O", 0.4975, 0.7982, 0.5298], ["O", 0.947, 0.2549, 0.9525], ["Ti", 0.5998, 0.3182, 0.7756], ["O", 0.9339, 0.6922, 0.5628], ["O", 0.9378, 0.2743, 0.6153], ["O", 0.5165, 0.9735, 0.4785], ["O", 0.6645, 0.2623, 0.5929], ["O", 0.1679, 0.5881, 0.4408], ["Ti", 0.6663, 0.8872, 0.6483], ["In", 0.9868, 0.9801, 0.8359], ["O", 0.8661, 0.8699, 0.9882], ["In", 0.3215, 0.6617, 0.8414], ["O", 0.6659, 0.4706, 0.7595], ["O", 0.7066, 0.0372, 0.6341], ["O", 0.3891, 0.8708, 0.7386], ["O", 0.2427, 0.751, 0.8979], ["O", 0.1258, 0.1156, 0.98], ["In", 0.1954, 0.2465, 0.5174], ["In", 0.2814, 0.2719, 0.7684], ["O", 0.8207, 0.2316, 0.4695], ["O", 0.5212, 0.21, 0.6488], ["O", 0.1153, 0.3198, 0.789], ["O", 0.0604, 0.7919, 0.9554], ["In", 0.5731, 0.2643, 0.9154], ["O", 0.0665, 0.4089, 0.6763], ["O", 0.1892, 0.754, 0.55], ["Ti", 0.4297, 0.043, 0.5205], ["Ti", 0.1504, 0.0847, 0.7203], ["Ti", 0.1185, 0.219, 0.8377], ["O", 0.1896, 0.0051, 0.7634], ["O", 0.0099, 0.9975, 0.547], ["O", 0.2109, 0.996, 0.6217]]}, "definitions": "The barrier for holes is the channel's valence edge less the insulator's, and that for electrons is the insulator's conduction edge less the channel's. By our own rule, the glass's valence edge passes over one filled level for every 20 anions, which in oxides usually puts it 0.2 to 0.7 eV under the highest, and with nitrogen can put it further. Its conduction edge passes over up to as many empty levels that are spread over fewer than ten atoms.", "notes_on_the_results": {"caveats": ["The channel has next to no gap in this calculation, and any that the real one has would lower the barrier for electrons."]}, "run_times": ["r²SCAN and HSE06 on the channel's crystal in our DFT code (8 atoms): 55 s on 16 vCPUs (Intel Xeon).", "melt, quench and vibrations of the glass with PET-MAD, 6 runs (110 atoms): 2,303 to 4,123 s each on 4 vCPUs (AMD EPYC).", "r²SCAN relaxation of the glass in our DFT code, 6 runs (110 atoms): 194 to 642 s each on 16 vCPUs (AMD EPYC).", "levels of the glass in our DFT code, once with HSE06 and twice with dielectric-dependent PBE0, 6 runs (110 atoms): 297 to 494 s each on 16 vCPUs (AMD EPYC).", "melt and quench of the insulator on the channel with PET-MAD, 10 runs (247 atoms): 1,132 to 3,773 s each on 16 vCPUs (AMD EPYC).", "r²SCAN relaxation of the stack in our DFT code, 10 runs (247 atoms): 368 to 1,317 s each on 16 vCPUs (AMD EPYC, Intel Xeon)."]}